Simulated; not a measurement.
{"formula": "C4H8N2O2", "space_group": "Pbca", "property": "Bader charges", "method": {"name": "r²SCAN+rVV10, with Bader's analysis of the density", "program": "our DFT code", "known_error": "In our tests on over 100 crystals, our DFT code's and VASP's mean charges of an element differed by 0.01 e in the median, and by about 0.3 e at most, in perchlorates, where our DFT code's match a calculation with all the electrons."}, "notes": ["Sites are numbered by element in the order of the structure's list, and are given only where an element's atoms differ by 0.05 e or more.", "A Bader charge is not an oxidation state: in a salt it's usually smaller, and in an alloy it also counts how the atoms share the space.", "Our own script averages the atoms' charges, and gives any maximum of the density on a bond between two like atoms of a non-metal or metalloid to those atoms.", "The remaining notes are on the crystal's structure and ground state.", "In a crystal of molecules, the gap in r²SCAN+rVV10 was typically 35 to 45% narrower than by G₀W₀ in our tests."], "structure": {"cell": {"a": 6.482, "b": 9.266, "c": 8.658}, "sites": [["C", "8c", 0.0074, 0.1931, 0.2385], ["C", "8c", 0.101, 0.018, 0.0417], ["H", "8c", 0.0245, 0.7072, 0.1375], ["H", "8c", 0.0482, 0.5228, 0.7786], ["H", "8c", 0.1799, 0.1063, 0.9826], ["H", "8c", 0.203, 0.5758, 0.5421], ["O", "8c", 0.0039, 0.7054, 0.8548], ["N", "8c", 0.0622, 0.0595, 0.2003]], "relaxed_in": "r²SCAN+rVV10", "starting_structure": "a measured one from the Crystallography Open Database"}, "values": {"mean_charges_e": {"C": 0.94, "H": 0.18, "O": -1.26, "N": -1.33}, "charges_of_unlike_sites_e": {"C1": 1.51, "C2": 0.36, "H1": 0.09, "H2": 0.51, "H3": 0.06, "H4": 0.06}, "mean_basin_volumes_Å3": {"C": 6.9, "H": 5.1, "O": 17.4, "N": 13.2}}, "ground_state": {"method": "r²SCAN+rVV10", "program": "our DFT code", "energy_above_hull_meV_per_atom": 139, "magnetic_order": "none"}, "notes_on_the_results": {"notes": ["The remaining notes are on the crystal's structure and ground state.", "Another structure of this formula, a measured one (COD 2011375) in space group Pnma, made of separate C₄H₈O₂N₂ molecules whose atoms are bonded differently, lies 57 meV per atom below the crystal."]}, "run_times": {"this_property": ["Our DFT code, r²SCAN+rVV10 single point with Bader charges (64 atoms, 72 k-points): 22 s on 16 vCPUs (AMD EPYC)."]}}